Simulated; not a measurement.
{"formula": "Mn2ZnAs2", "space_group": "C2", "property": "a U for most anions' p and metals' d shells, and the gap", "method": {"name": "ACBN0, starting from the crystal as relaxed in r²SCAN", "program": "Octopus 16.4; Quantum ESPRESSO 7.5", "run_in": "PBEsol+U by ACBN0", "as_run": ["Octopus calculated a U, less its J, for each shell below, from its own orbitals and occupations by ACBN0, self-consistently in PBEsol, starting from the ground state's magnetic order, without spin–orbit coupling and with no atom moved."], "by_quantity": ["band gap: PBEsol with ACBN0's U's"], "in_general": "ACBN0 gives most anions' p shells and most metals' filled or filling d shells a U, from their Hartree–Fock energy, self-consistently in PBEsol without spin–orbit coupling. Its orbitals aren't orthogonalised, which can change gaps by 1 eV. A magnet starts from its ground state's order, and its orbitals' states aren't searched. On 67 crystals, four magnetic, our tests missed measured gaps by 0.5 eV on average, and by up to 2.4. Octopus calculates the U's and the bands, and Quantum ESPRESSO checks the gap with the same U's. Our own scripts read the gaps from them.", "caveats": ["This follows a structure of 1991, with all the Zn in octahedra. The real crystal may have Zn and Mn mixed."]}, "notes": ["Octopus calculated a U, less its J, for each shell below, from its own orbitals and occupations by ACBN0, self-consistently in PBEsol, starting from the ground state's magnetic order, without spin–orbit coupling and with no atom moved.", "The band edges were sought on the k-mesh, and at the ground state's own edges and nearest valleys."], "values": {"band_gap_by_ACBN0_in_eV": 0.8, "mean_U_of_the_most_electronegative_anion's_p_shell_by_ACBN0_in_eV": 2.4}, "structure": {"cell": {"a": 6.626, "b": 4.449, "c": 6.719, "beta": 100.05}, "sites": [["Mn", "4c", 0.1672, 0, 0.3729], ["Zn", "2a", 0, 0.2421, 0], ["As", "4c", 0.2207, 0.013, 0.7603]], "relaxed_in": "r²SCAN", "starting_structure": "a calculated one from the Materials Project"}, "notes_on_the_results": {"notes": ["Hubbard U: Mn 3d 8.51 to 9.66, Zn 3d 18.17 and As 4p 2.44 eV. No other shell gets one. A state counts towards a U by its share on that shell, so the U is smaller, often by half, where the shell's band mixes with another.", "Band gap: those U's give 0.80 eV (Quantum ESPRESSO, which checks it, gives 0.83 eV). In plain PBEsol, on the same structure, the gap is 0.23 eV.", "Moments in those shells, with the ground state's in atomic spheres after them: Mn 3d 4.65 (3.95) μB."]}, "run_times": {"this_calculation": ["Octopus, PBEsol ACBN0 self-consistent DFT+U ground state with a second run without U (10 atoms, 16 k-points, 48×26×44 real-space grid, spin-polarised): 94 min on 16 vCPUs (AMD EPYC)."]}}